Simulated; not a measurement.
{"formula": "BaCuIrO5", "space_group": "C2/c", "property": "electric field gradients and quadrupole couplings", "method": {"name": "r²SCAN+U (U = 3 eV on Cu)", "program": "dft", "known_error": "These runs use the DFT code's usual PAW data, as the ground state did."}, "notes": ["The gradients are for atoms at rest. Vzz is the tensor's principal value of largest size. A coupling is the size of eQVzz/h, for the isotope's tabulated quadrupole moment Q (Stone, IAEA, INDC(NDS)-0833, 2021). A site's number counts its element's sites in the structure's order.", "Spin–orbit coupling is left out, which can move the gradients at and beside Ir. In our tests it moved some heavy elements' by next to nothing, and Bi's in Bi₂Se₃ by over half.", "The gradients are those of the magnetic state, whose order, uneven filling of the orbitals or slight distortion can give a site a gradient or an asymmetry that the structure's symmetry forbids. Where it makes a site's atoms differ, the largest is given. An NQR line leaves out the hyperfine field of that order, which would split it.", "The gradient at Ir depends on how its open d shell is filled, which spin–orbit coupling, left out here, can change. In our tests on four salts of Fe with nearly degenerate d orbitals, the splittings were mostly 1.6 to 3 times too large.", "The remaining notes are on the crystal's structure and ground state.", "The magnetic orders were compared without spin–orbit coupling, which is strong on Ir, and can change which is lowest.", "r²SCAN+U can choose the wrong magnetic order, or give one to a crystal that really has none.", "Where Cu is beyond divalent, the gap and the moments can be false: r²SCAN with a U gave both to LaCuO₃, whose films are paramagnetic metals (Wang et al., arXiv:2504.07369, 2025)."], "caution": "Some of these results are doubtful; see the notes after them.", "values": {"sites": {"Ba": {"Vzz_1e21_V_per_m2": 14.1, "asymmetry": 0.21, "isotope": "137Ba", "quadrupole_coupling_size_MHz": 80.3, "highest_NQR_line_MHz": 40.5}, "Cu": {"Vzz_1e21_V_per_m2": -17.0, "asymmetry": 0.06, "isotope": "63Cu", "quadrupole_coupling_size_MHz": 90.6, "highest_NQR_line_MHz": 45.3}, "Ir": {"Vzz_1e21_V_per_m2": 11.6, "asymmetry": 0.47, "Vzz_axis": "at 87° to its shortest bond (to O)", "isotope": "191Ir", "quadrupole_coupling_size_MHz": 229, "highest_NQR_line_MHz": 118}, "O1": {"Vzz_1e21_V_per_m2": 11.8, "asymmetry": 0.42, "isotope": "17O", "quadrupole_coupling_size_MHz": 7.32, "highest_NQR_line_MHz": 2.12}, "O2": {"Vzz_1e21_V_per_m2": 8.21, "asymmetry": 0.87, "isotope": "17O", "quadrupole_coupling_size_MHz": 5.08, "highest_NQR_line_MHz": 1.37}, "O3": {"Vzz_1e21_V_per_m2": 8.82, "asymmetry": 0.34, "isotope": "17O", "quadrupole_coupling_size_MHz": 5.46, "highest_NQR_line_MHz": 1.6}}}, "structure": {"cell": {"a": 6.467, "b": 9.632, "c": 7.306, "beta": 107.31}, "sites": [["Ba", "4e", 0, 0.339, 0.25], ["Cu", "4e", 0, 0.6868, 0.25], ["Ir", "4a", 0, 0, 0], ["O", "4e", 0, 0.0651, 0.25], ["O", "8f", 0.0797, 0.1852, 0.588], ["O", "8f", 0.2008, 0.443, 0.9411]], "relaxed_in": "r²SCAN+U (U = 3 eV on Cu)", "starting_structure": "a calculated one from the Alexandria database"}, "ground_state": {"method": "r²SCAN+U", "program": "dft", "energy_above_hull_meV_per_atom": 91, "magnetic_order": "antiferromagnetic"}, "notes_on_the_results": {"notes": ["By Löwdin's projections in the DFT code, Ir's d orbitals hold 6.56 electrons, and dxy + dx²−y² − (dxz + dyz)/2 − dz² is +0.01, with z along the axis of Vzz. These counts move charge from anions to cations, so they compare only between sites with like neighbours, and to about 0.03 electron. A positive imbalance makes Vzz more positive, but uneven p orbitals, which aren't counted, often outweigh it.", "The gradient at Ir is less sure than the known error says.", "Where the asymmetry is near 1, Vzz's sign and axis say little.", "The remaining notes are on the crystal's structure and ground state.", "The electrons with a U may settle in several states, and this is the lowest that a search found in this cell.", "The crystal has moments on Ir, which has no U, and in our tests on such compounds so narrow a gap in r²SCAN+U was typically a seventh of HSE06's."]}, "run_times": {"this_property": ["r²SCAN+U single point with electric field gradients (32 atoms, 90 k-points, spin-polarised): 41 s on 16 vCPUs (Intel Xeon).", "r²SCAN+U single point (32 atoms, 90 k-points, spin-polarised): 54 s on 16 vCPUs (AMD EPYC).", "Together these used 25 vCPU-minutes."]}}